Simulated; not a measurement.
{"formula": "TaVO5", "space_group": "Pnma", "property": "a calculation that gave no result", "of": {"calculation": "a search for hops in a learned potential", "settings": {"ion": "O", "by": "vacancy"}}, "method": {"name": "a search for hops in a learned potential, for the crystal as relaxed in r²SCAN", "program": "UPET 0.3.1, and the DFT code"}, "notes": ["The remaining notes are on the crystal's structure and ground state.", "In our tests on thirteen oxides of pentavalent V, the gap in r²SCAN was from 13% narrower than the measured one to 30% wider, and more often wider."], "structure": {"cell": {"a": 11.895, "b": 5.55, "c": 6.974}, "sites": [["Ta", "4c", 0.0586, 0.25, 0.1573], ["V", "4c", 0.3456, 0.25, 0.9702], ["O", "4a", 0, 0, 0], ["O", "4c", 0.2046, 0.25, 0.0275], ["O", "4c", 0.423, 0.25, 0.1771], ["O", "8d", 0.1237, -0.0005, 0.342]], "relaxed_in": "r²SCAN", "starting_structure": "a measured one from the Crystallography Open Database"}, "ground_state": {"method": "r²SCAN", "program": "dft", "energy_above_hull_meV_per_atom": 0, "magnetic_order": "none"}, "notes_on_the_results": {"notes": ["No barrier is given for O by vacancies, since the search in the learned potential failed to reach the saddle of a hop that may decide the barrier, and a second search, in PET-OMat, gave no sound path either. So DFT had no sound path to calculate. The search ran in the learned potential PET-MAD, in a supercell of 56 atoms that repeats every 8.9 Å, with the crystal's lattice held. The vacancy and its saddles were then relaxed again in a cell of 224 atoms (16.3 Å), whose energies are given. The potential has no notion of charge. The vacancy is lowest at O1. It is 0.12 eV higher when split, with one O between two empty sites, O4 and O4, that lie 5.38 Å apart (that O has 2 V at 1.80 Å and 6 O at 2.68 to 3.02 Å, and 1 atom of V has moved 1.4 Å); 1.05 eV higher at O4; 1.09 eV higher at O3; and 1.84 eV higher at O2. Energies are counted from the vacancy's lowest form. The vacancy's lowest hops are one from O1 to O1, of 2.78 Å along b, with its saddle at 1.10 eV (1.49 in the smaller cell); one from O1 to O4, of 2.80 Å in the ac plane, at 1.49 eV; one from the split form on O4/O4 to O4, in which 2 atoms move, but not in step, by 2.77 and 1.47 Å, at 1.51 eV (1.89 in the smaller cell); one from the split form on O4/O4 to the split form on O4/O4, in which 3 atoms move, but not in step, by 2.77, 1.47 and 1.47 Å, at 1.51 eV (1.88 in the smaller cell); one from O4 to O2, of 2.77 Å, at 1.69 eV in the smaller cell. A saddle that is given only for the smaller cell couldn't be followed into the larger. Of 28 candidate hops, 16 were followed to a saddle, and 5 of those proved to be several hops in a row. As the potential relaxes them, without DFT, the hops that it followed to a saddle cross the crystal along b at 1.10 eV, which fails a check and may be far off. That figure doesn't count as a value. Halfway along, and roughly relaxed by the potential in the smaller cell, 3 hops whose saddles weren't reached lie at 1.37 eV, 1.80 eV and 3.66 eV. The search broke down there, so that is no result. 2 of their bands had their highest images at 9.97 eV and 31.30 eV when given up, which is no result either. The search was then repeated with PET-OMat as the potential. As the potential relaxes them, without DFT, the hops that it followed to a saddle cross the crystal along b at 1.01 eV, which is at best an upper limit. That figure doesn't count as a value. Halfway along, and roughly relaxed by the potential in the smaller cell, 2 hops whose saddles weren't reached lie at 0.91 eV and 1.22 eV. The search broke down there, so that is no result. Their bands had their highest images at 13.92 eV and 6.02 eV when given up, which is no result either. Every barrier, place, length and energy here, but the perfect crystal's, comes from structures that the learned potential relaxed and DFT didn't. Fixed settings of the search for hops, unless a run says otherwise: BFGS relaxes the defect's forms to 0.015 eV/Å or for 150 steps, whichever comes first. Each hop is first relaxed halfway along, in up to 5 of the roomiest ways past the atoms in between. Only hops that may bear on a barrier, and a few more, get a band, by one of those ways. Another way gets one only if its middle lies below that band's top, so a lower way can be missed. A band starts with 5 to 9 images between its ends, and has springs of 1 eV/Å² and the improved tangent. FIRE moves it to 0.3 eV/Å or for 25 steps, and then, with its top image climbing and looser limits for the others, to 0.04 eV/Å or for 80 steps. A band that passes a resting place is split there. A top image that hasn't settled is then moved on its own, by BFGS. A hop is given up if its ends relax to other places, if over 0.12 eV/Å is left on its top image, or if an atom jumps over 2.2 Å between images. In a larger cell BFGS relaxes each form and saddle to 0.01 eV/Å or for 110 steps, with a saddle kept from moving along its band. Any band still running 120 minutes into the search is stopped, and so is any relaxation at 180 minutes. Within one search, any second potential only recalculates the energies, with no atom moved, and its figures aren't given here."]}, "run_times": {"this_calculation": ["The learned potential PET-MAD, relaxations and nudged elastic bands for a vacancy's hops, then single points of the smaller cell in PET-OMat (55 atoms, at least 16 paths, minima and saddles relaxed again with 223 atoms): 43 min on 16 vCPUs (Intel Xeon).", "The learned potential PET-OMat, relaxations and nudged elastic bands for a vacancy's hops, then single points of the smaller cell in PET-MAD (55 atoms, at least 21 paths, minima and saddles relaxed again with 223 atoms): 35 min on 16 vCPUs (AMD EPYC).", "Together these used 21 vCPU-hours."]}}